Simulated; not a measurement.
{"formula": "Sc4C2BiSb", "space_group": "P-6m2", "property": "electric field gradients and quadrupole couplings", "method": {"name": "r²SCAN", "program": "dft", "known_error": "In our tests on 74 crystals, 83 quadrupole couplings of various elements lay typically 10% from the measured ones, and within 25% four times in five, though small ones can be far off."}, "notes": ["The gradients are for atoms at rest. Vzz is the tensor's principal value of largest size. A coupling is the size of eQVzz/h, for the isotope's tabulated quadrupole moment Q (Stone, IAEA, INDC(NDS)-0833, 2021, and for Bi arXiv:2503.19488). A site's number counts its element's sites in the structure's order. The gradients are calculated with harder PAW data than usual, which can change the gradients at elements other than Bi by about a tenth.", "Spin–orbit coupling is left out, which can move the gradients at and beside Bi and Sb. In our tests it moved some heavy elements' by next to nothing, and Bi's in Bi₂Se₃ by over half."], "caution": "Some of these results are doubtful; see the notes after them.", "values": {"sites": {"Sc1": {"Vzz_1e21_V_per_m2": 0.95, "asymmetry": 0.0, "isotope": "45Sc", "quadrupole_coupling_size_MHz": 5.04, "highest_NQR_line_MHz": 1.08}, "Sc2": {"Vzz_1e21_V_per_m2": 1.87, "asymmetry": 0.0, "isotope": "45Sc", "quadrupole_coupling_size_MHz": 9.93, "highest_NQR_line_MHz": 2.13}, "C": {"Vzz_1e21_V_per_m2": 0.47, "asymmetry": 0.0}, "Bi": {"Vzz_1e21_V_per_m2": -79.6, "asymmetry": 0.0, "Vzz_axis": "along c", "isotope": "209Bi", "quadrupole_coupling_size_MHz": 812, "highest_NQR_line_MHz": 135}, "Sb": {"Vzz_1e21_V_per_m2": -36.6, "asymmetry": 0.0, "isotope": "121Sb", "quadrupole_coupling_size_MHz": 481, "highest_NQR_line_MHz": 144}}}, "structure": {"cell": {"a": 3.437, "c": 14.392}, "sites": [["Sc", "2g", 0, 0, 0.338], ["Sc", "2h", "1/3", "2/3", 0.173], ["C", "2i", "2/3", "1/3", 0.2537], ["Bi", "1a", 0, 0, 0], ["Sb", "1d", "1/3", "2/3", 0.5]], "relaxed_in": "r²SCAN", "starting_structure": "a calculated one from the Open Quantum Materials Database"}, "ground_state": {"method": "r²SCAN", "program": "dft", "energy_above_hull_meV_per_atom": 2, "magnetic_order": "none"}, "notes_on_the_results": {"notes": ["By Löwdin's projections, Bi's p orbital along the axis of Vzz holds 1.47 electrons, and the two across it 1.08 each on average. These counts move charge from anions to cations, so they compare only between sites with like neighbours, and to about 0.03 electron. In our tests such counts followed large changes of a gradient, but not always those of about 10%.", "At Sc1, Sc2, C and Sb, a coarser mesh of k-points may change the gradient by up to a quarter, or by 0.04 × 10²¹ V/m² where it is small."]}, "run_times": {"this_property": ["r²SCAN single point with electric field gradients (8 atoms, 3,456 k-points, 800 eV cutoff): 32 s on 16 vCPUs (AMD EPYC).", "r²SCAN single point with electric field gradients (8 atoms, 1,805 k-points, 800 eV cutoff): 69 s on 4 vCPUs (AMD EPYC).", "r²SCAN single point (8 atoms, 784 k-points): 25 s on 4 vCPUs (AMD EPYC).", "Together these used 15 vCPU-minutes."]}}